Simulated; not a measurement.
{"formula": "CoPt5Sb", "space_group": "P4/mmm", "property": "orbital make-up of the electronic states", "method": {"name": "r²SCAN, with Löwdin's projections of the states", "program": "our DFT code", "known_error": "In our tests on 61 crystals, our DFT code and VASP agreed within 0.05 eV on a centre and 1 point on a share nine times in ten, but another choice of orbitals often changes a share by 10 to 60% of itself, and typically moves a centre by 0.1 eV, or by 0.3 for an early metal's d and 0.7 for a metal's p."}, "notes": ["Our DFT code projects the states on free atoms' orbitals, made orthogonal by Löwdin's method, and our own script averages over energy, so counts and shares are approximate.", "A shell's centre is the mean energy of the middle 80% of its filled states, over all its element's atoms, and its marks are the means around their 10% and 90% points. Its count includes its share of the bonds, so a formally empty shell has one too.", "Energies are from the Fermi level, and states are counted down to −12 eV, or −17 for Sb 5s and Sb 5p. A shell may have gaps between its marks, so its centre is a mean and needn't be a level. Weight in a distant band can pull a mark far out, and the centre too.", "Densities of states are of both spins, and are converged to about 5%, except beside narrow peaks and in dips. Those at the Fermi level are averaged over about 0.1 eV, so beside a steep edge they take in its tail.", "The rest of the states lies in shells that aren't named, such as most elements' outer s, or in no orbital, as between the atoms. Most metals' empty p shells aren't projected on, so their neighbours' counts and shares take in part of that weight.", "These states are calculated without spin–orbit coupling, which would split Pt 5d and Sb 5p.", "The remaining notes are on the crystal's structure and ground state.", "r²SCAN puts the magnetic metals Cr, Fe and Co too low in energy beside many of their compounds, so one that has been made can seem unstable, most of all where that element is among its competing phases.", "r²SCAN can give a metal moments that are too large, or that the real one lacks, and can choose the wrong order."], "structure": {"cell": {"a": 3.905, "c": 7.613}, "sites": [["Co", "1a", 0, 0, 0], ["Pt", "1c", 0.5, 0.5, 0], ["Pt", "4i", 0, 0.5, 0.2548], ["Sb", "1d", 0.5, 0.5, 0.5]], "relaxed_in": "r²SCAN", "starting_structure": "a calculated one from the Alexandria database"}, "values": {"filled_shells": {"Co 3d": {"electrons_per_atom": 7.5, "centre_eV": -2.89, "lower_mark_eV": -5.2, "upper_mark_eV": -0.7}, "Pt 5d": {"electrons_per_atom": 9.0, "centre_eV": -3.37, "lower_mark_eV": -5.8, "upper_mark_eV": -1.1}, "Sb 5s": {"electrons_per_atom": 1.6, "centre_eV": -10.49, "lower_mark_eV": -11.9, "upper_mark_eV": -3.7}, "Sb 5p": {"electrons_per_atom": 3.2, "centre_eV": -4.7, "lower_mark_eV": -7.3, "upper_mark_eV": -1.1}}, "states_at_the_fermi_level_per_eV_per_atom": 0.46, "mean_states_per_eV_per_atom_in_ranges_from_the_fermi_level": {"−1.5 to 0 eV": 0.98, "−0.3 to 0 eV": 0.68, "0 to 0.3 eV": 0.35, "0 to 1.5 eV": 0.53}, "shares_at_the_fermi_level_percent": {"Pt 5d": 64, "Co 3d": 14, "Sb 5p": 8, "Sb 5s": 1, "the rest": 13}, "states_at_the_fermi_level_per_eV_per_atom_of_its_element": {"Co 3d": 0.45, "Pt 5d": 0.41, "Sb 5s": 0.036, "Sb 5p": 0.25}}, "ground_state": {"method": "r²SCAN", "program": "our DFT code", "energy_above_hull_meV_per_atom": 4, "magnetic_order": "antiferromagnetic"}, "notes_on_the_results": {"notes": ["Within 1.5 eV of the Fermi level the density of states, per eV and atom and averaged over about 0.1 eV, is highest (1.47) at −1.35 eV. Within 1.5 eV of the Fermi level it is lowest (0.27) at +0.30 eV."]}, "run_times": {"this_property": ["Our DFT code, r²SCAN single point with density of states (14 atoms, 225 k-points, 1,377-point k-mesh for the density of states, spin-polarised): 54 s on 16 vCPUs (AMD EPYC)."]}}